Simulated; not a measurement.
{"formula": "Hf2Co3Ir", "space_group": "R-3m", "property": "orbital make-up of the electronic states", "method": {"name": "r²SCAN, with Löwdin's projections of the states", "program": "our DFT code", "known_error": "In our tests on 61 crystals, our DFT code and VASP agreed within 0.05 eV on a centre and 1 point on a share nine times in ten, but another choice of orbitals often changes a share by 10 to 60% of itself, and typically moves a centre by 0.1 eV, or by 0.3 for an early metal's d and 0.7 for a metal's p."}, "notes": ["Our DFT code projects the states on free atoms' orbitals, made orthogonal by Löwdin's method, and our own script averages over energy, so counts and shares are approximate.", "A shell's centre is the mean energy of the middle 80% of its filled states, over all its element's atoms, and its marks are the means around their 10% and 90% points. Its count includes its share of the bonds, so a formally empty shell has one too.", "Energies are from the Fermi level, and states are counted down to −12 eV, or −17 for Hf 5d. A shell may have gaps between its marks, so its centre is a mean and needn't be a level. Weight in a distant band can pull a mark far out, and the centre too.", "Densities of states are of both spins, and are converged to about 5%, except beside narrow peaks and in dips. Those at the Fermi level are averaged over about 0.1 eV, so beside a steep edge they take in its tail.", "The rest of the states lies in shells that aren't named, such as most elements' outer s, or in no orbital, as between the atoms. Most metals' empty p shells aren't projected on, so their neighbours' counts and shares take in part of that weight.", "These states are calculated without spin–orbit coupling, which would split Hf 5d and Ir 5d.", "The remaining notes are on the crystal's structure and ground state.", "r²SCAN puts the magnetic metals Cr, Fe and Co too low in energy beside many of their compounds, so one that has been made can seem unstable, most of all where that element is among its competing phases.", "r²SCAN can give a metal moments that are too large, or that the real one lacks, and can choose the wrong order."], "structure": {"cell": {"a": 4.791, "c": 13.214}, "sites": [["Hf", "6c", 0, 0, 0.386], ["Co", "9d", 0.5, 0, 0.5], ["Ir", "3a", 0, 0, 0]], "relaxed_in": "r²SCAN", "starting_structure": "a calculated one from the Alexandria database"}, "values": {"filled_shells": {"Hf 5d": {"electrons_per_atom": 3.1, "centre_eV": -2.88, "lower_mark_eV": -5.4, "upper_mark_eV": -0.6}, "Co 3d": {"electrons_per_atom": 7.7, "centre_eV": -2.69, "lower_mark_eV": -4.6, "upper_mark_eV": -0.9}, "Ir 5d": {"electrons_per_atom": 8.0, "centre_eV": -3.55, "lower_mark_eV": -5.2, "upper_mark_eV": -1.2}}, "states_at_the_fermi_level_per_eV_per_atom": 0.58, "mean_states_per_eV_per_atom_in_ranges_from_the_fermi_level": {"−1.5 to 0 eV": 0.83, "−0.3 to 0 eV": 0.69, "0 to 0.3 eV": 0.74, "0 to 1.5 eV": 0.99}, "shares_at_the_fermi_level_percent": {"Co 3d": 52, "Hf 5d": 29, "Ir 5d": 7, "the rest": 11}, "states_at_the_fermi_level_per_eV_per_atom_of_its_element": {"Hf 5d": 0.5, "Co 3d": 0.61, "Ir 5d": 0.26}}, "ground_state": {"method": "r²SCAN", "program": "our DFT code", "energy_above_hull_meV_per_atom": 36, "magnetic_order": "ferromagnetic"}, "notes_on_the_results": {"notes": ["Within 1.5 eV of the Fermi level the density of states, per eV and atom and averaged over about 0.1 eV, is highest (1.53) at +0.85 eV. It stays above half of that from +0.48 to +1.08 eV. Within 1.5 eV of the Fermi level it is lowest (0.57) at −0.05 eV."]}, "run_times": {"this_property": ["Our DFT code, r²SCAN single point with density of states (6 atoms, 9×9×9 k-mesh, 17×17×17 k-mesh for the density of states, spin-polarised): 64 s on 16 vCPUs (AMD EPYC)."]}}